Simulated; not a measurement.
{"formula": "Pd2GeO6", "space_group": "C2/m", "property": "large polarons", "method": {"name": "r²SCAN+rVV10, by Fröhlich's model and Feynman's solution of it, from the band masses, the Born charges and the vibrations at Γ, with the response to a field in r²SCAN", "program": "dft", "known_error": "In our tests on six simple semiconductors and halides, the electrons' coupling lay within 20% of the value that follows from measurements in five (listed by Devreese, arXiv:cond-mat/0004497) and was half of it in CuCl (whose measured phonon we took from memory), and holes, edges of d or f bands and compounds of Pb, Bi or Po weren't tested."}, "notes": ["Masses are in electron masses, at the polar phonons' energy from each band edge, and α is the Fröhlich coupling. The model leaves out short-range forces, which can trap a carrier whatever its α.", "Here k is in the reciprocal vectors of the cell that is given.", "The remaining notes are on the crystal's structure and ground state.", "In our tests on compounds of Rh, Ir, Pd, Pt or Au with oxygen or a halogen, the gap in r²SCAN+rVV10 was typically 30 to 50% narrower than HSE06's, which may itself be too wide."], "structure": {"cell": {"a": 12.231, "b": 2.971, "c": 5.565, "beta": 96.67}, "sites": [["Pd", "4i", 0.3362, 0, 0.6696], ["Ge", "2a", 0, 0, 0], ["O", "4i", 0.1545, 0, 0.0885], ["O", "4i", 0.1725, 0, 0.5713], ["O", "4i", 0.4984, 0, 0.7743]], "relaxed_in": "r²SCAN+rVV10", "starting_structure": "a calculated one from the Alexandria database"}, "values": {"electron_frohlich_coupling": 0.775, "electron_polaron_binding_meV": 54, "electron_polaron_mass_m_e": 1.2, "hole_frohlich_coupling": 1.31, "hole_polaron_binding_meV": 92, "hole_polaron_mass_m_e": 3.9, "mean_longitudinal_polar_phonon_meV": 70}, "ground_state": {"method": "r²SCAN+rVV10", "program": "dft", "energy_above_hull_meV_per_atom": 76, "magnetic_order": "none"}, "notes_on_the_results": {"notes": ["ε∞ is 6.88 and ε₀ is 11.2, and 1/ε∞ − 1/ε₀, as a mean over directions, is 0.0534. The longitudinal polar modes that screen most lie between 56 and 82 meV.", "Electrons, at Γ: the conductivity mass is 1.1, and α uses ⟨√m⟩² = 1.1. Summed over the polar modes, α is 0.78, and with a mean phonon of 69 meV the length √(ħ/2mω) is 7.2 Å. The polaron is bound by 54.3 meV, and its mass is 1.2. Another valley at a point near k = (0, 0.29, 0.5), 0.15 eV further from the gap, is left out.", "Holes, at a point near k = (1, 0.1, 0): the conductivity mass is 3.0, and α uses ⟨√m⟩² = 3.0. Summed over the polar modes, α is 1.31, and with a mean phonon of 69 meV the length √(ħ/2mω) is 4.3 Å. The polaron is bound by 91.9 meV, and its mass is 3.9. With the band's anisotropy, the coupling adds to the polaron's mass, to first order, as α = 1.57 would in a round band. By direction and band, the masses run from about 1.4 to 6.9 or more, so one mass stands for them only roughly. So heavy a carrier, with so short a length, may really be a small polaron, which this model doesn't describe.", "Each band within 0.12 eV of an edge is calculated out to 0.4 Å⁻¹ from it, and interpolated smoothly between the calculated directions. The conductivity mass is from the carriers' mean squared speed in those bands, by Boltzmann's weights. Their kT is set to two fifths of the phonons' energy, so that a parabolic band's current would be carried at that energy.", "For the coupling and the range of masses, a band is taken as a parabola in each direction, which understates α and the polaron's mass where it flattens further out. Where it doesn't reach the phonons' energy, the parabola is fitted where it comes nearest to that, and is rough. In the coupling, a split-off band counts by its Boltzmann factor at 300 K, or is left out if it's over 0.04 eV away and flat in some direction. A polaron's mass is the conductivity mass times the factor that Feynman's whole solution gives for the ellipsoid that best fits its band."]}, "run_times": {"this_property": ["r²SCAN+rVV10 finite-difference Γ-point phonons with their ground state (9 atoms, 162 k-points): 46 s on 16 vCPUs (Intel Xeon).", "r²SCAN DFPT permittivity and Born charges with their ground state (9 atoms, 162 k-points, further k-points of its own for the field's response): 18 s on 16 vCPUs (AMD EPYC).", "r²SCAN+rVV10 single point with band energies, 5 runs (9 atoms, 96 k-points): from 8 s (bands at 1 k-point) to 13 s (bands at 105 k-points) on 4 vCPUs (Intel Xeon), summing to 49 s.", "r²SCAN+rVV10 single point with band energies (9 atoms, 96 k-points, bands at 197 k-points): 5 s on 16 vCPUs (Intel Xeon).", "Together these used 22 vCPU-minutes."]}}